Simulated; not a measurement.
{"formula": "BaLa2Si6", "space_group": "P6/mmm", "property": "plasma frequency and Fermi velocity", "method": {"name": "r²SCAN", "program": "The DFT code and BoltzTraP2 26.3.1", "known_error": "In our tests on 28 metals, its plasma frequencies missed the measured ones by 13% in the median and were mostly too high, most of all in the magnets Fe and FeSn, at 1.7 and 2.6 times the measured."}, "notes": ["BoltzTraP2 interpolated the bands from 555 irreducible k-points. The sums over the Fermi surface are at 300 K, without spin–orbit coupling. The plasma frequency is Drude's, unscreened. All electrons are taken to have one mean free path λ, which isn't calculated. Correlations that make electrons heavier are left out."], "structure": {"cell": {"a": 7.179, "c": 4.6}, "sites": [["Ba", "1a", 0, 0, 0], ["La", "2c", "1/3", "2/3", 0], ["Si", "6k", 0.3377, 0, 0.5]], "relaxed_in": "r²SCAN", "starting_structure": "a calculated one from the Alexandria database"}, "values": {"plasma_frequency_eV": 4.95, "rms_fermi_velocity_1e5_m_per_s": 6.05, "resistivity_times_mean_free_path_1e-16_ohm_m2": 12.9, "lowest_plasma_frequency_eV": 3.34, "highest_plasma_frequency_eV": 5.58, "resistivity_times_mean_free_path_along_best_axis_1e-16_ohm_m2": 10.4, "resistivity_times_mean_free_path_along_worst_axis_1e-16_ohm_m2": 24.9}, "ground_state": {"method": "r²SCAN", "program": "dft", "energy_above_hull_meV_per_atom": 76, "magnetic_order": "none"}, "notes_on_the_results": {"notes": ["The plasma frequency is 5.58 eV in the ab plane and 3.34 along c, with a root mean square of 4.95. On their own k-mesh, these sums have 0.58 states per eV and atom at the Fermi level.", "The resistivity times λ is 10.4 × 10⁻¹⁶ Ω m² in the ab plane and 24.9 along c, with a harmonic mean of 12.9."]}, "run_times": {"this_property": ["r²SCAN single point with band energies, 2 runs (9 atoms, 324 k-points): 19 s (bands at 48 k-points) and 21 s (bands at 96 k-points) on 4 vCPUs (AMD EPYC).", "r²SCAN single point with band energies, 5 runs (9 atoms, 324 k-points): from 10 s to 11 s (both of those: bands at 320 k-points) on 16 vCPUs, summing to 53 s.", "BoltzTraP2, band interpolation and Boltzmann transport, 4 runs (9 atoms): from 5 s (5 bands, 48 irreducible k-points) to 7 s (6 bands, 555 irreducible k-points) on 4 vCPUs (Intel Xeon), summing to 24 s.", "Together these used 18 vCPU-minutes."]}}